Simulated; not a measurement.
{"formula": "RbZnAlAs2", "space_group": "Cmme", "property": "refractive index and optical absorption", "method": {"name": "r²SCAN+rVV10 by independent particles, moved to HSE06's gap, without excitons, local fields, phonons or spin–orbit coupling", "program": "dft", "known_error": "In our tests on 54 crystals with direct gaps over 1.2 eV, it missed the refractive index measured below the gap by 3% on average, while Abbe numbers were about a quarter too high, and absorption near the edge was often only half the measured."}, "notes": ["The onsets share the error of HSE06's gap. In our tests on 150 semiconductors to which it gave 1 to 4 eV, HSE06 missed the measured gap by 0.3 eV on average, and was up to about 1 eV too narrow in ionic ones.", "Coordinates of k are in the reciprocal axes of the conventional cell.", "The remaining notes are on the crystal's structure and ground state.", "The gap in r²SCAN+rVV10 is typically 20 to 30% too narrow, by our tests."], "caution": "Some of these results are doubtful; see the notes after them.", "structure": {"cell": {"a": 6.069, "b": 14.369, "c": 6.093}, "sites": [["Rb", "4g", 0, 0.25, 0.2371], ["Zn", "4c", 0, 0, 0], ["Al", "4b", 0.25, 0, 0.5], ["As", "8m", 0, 0.1052, 0.7134]], "relaxed_in": "r²SCAN+rVV10", "starting_structure": "a calculated one from the Alexandria database"}, "values": {"refractive_index_at_long_wavelengths": 2.72, "electronic_permittivity": 7.4, "refractive_index_at_589_nm": 3.09, "refractive_index_at_589_nm_by_polarisation": {"along a": 3.22, "along b": 2.82, "along c": 3.21}, "birefringence_at_long_wavelengths": 0.243, "birefringence_at_589_nm": 0.396, "abbe_number": null, "onset_of_direct_absorption_at_1_per_μm_eV": 2.38, "onset_above_band_gap_eV": 0.8, "onset_of_direct_absorption_at_10_per_μm_eV": 2.83, "direct_absorption_at_589_nm_per_μm": 0.24, "efficiency_of_an_ideal_solar_cell_0.5_μm_thick_by_direct_absorption_percent": 11.3}, "ground_state": {"method": "r²SCAN+rVV10", "program": "dft", "energy_above_hull_meV_per_atom": 46, "magnetic_order": "none"}, "notes_on_the_results": {"notes": ["Every transition is moved up by 0.27 eV, which makes the least direct gap 1.59 eV, as in HSE06. That is also its band gap, to within 0.02 eV.", "The transition across r²SCAN+rVV10's least direct gap, at the zone-boundary point k = (0, 1, 0), is forbidden or nearly so: its Kane energy 2|p|²/m is under 0.01 eV. The first transition at that point whose mean Kane energy is 1 eV or more lies 1.22 eV higher.", "Direct absorption that is under 1 per μm, but can still matter in a thick piece, begins at the least direct gap of 1.59 eV.", "Some polarisation reaches 1 per μm at 2.14 eV, and at 2.54 eV all of them do, a spread of 0.40 eV. By axis, it is first reached at 2.14 eV along a, 2.54 eV along b and 2.46 eV along c.", "Up to 9 eV, the mean ε₂, smoothed by 0.1 eV, has a peak of 14 at 4.8 eV.", "Light of 589 nm lies above the direct gap, so the index there is the real part of a complex one, which we haven't tested and which can change fast with the wavelength. The mean index rises by 0.3895 from 656 to 486 nm, for an Abbe number of 5.4, which doesn't count, since the crystal absorbs at or near those wavelengths.", "Sunlight (AM1.5G) offers 26.3 mA/cm² above the band gap of 1.58 eV, of which a film 500 nm thick on a mirror, with no reflection at its front, absorbs 9.8. With only the radiative loss of a perfect absorber with that gap, a film's efficiency would be 11.3%."]}, "run_times": {"this_property": ["HSE06 single point with band energies (10 atoms, 75 k-points, bands at 4 k-points): 29 s on 16 vCPUs (Intel Xeon).", "r²SCAN+rVV10 single point with independent-particle optics (10 atoms, 72 k-points, 103 bands, k·p interpolation between the k-points): 1.8 min on 4 vCPUs (Intel Xeon).", "r²SCAN+rVV10 single point with independent-particle optics (10 atoms, 72 k-points, 1 k-point for the optics, 16 empty bands): 47 s on 4 vCPUs (Intel Xeon).", "Together these used 18 vCPU-minutes."]}}